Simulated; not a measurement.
{"formula": "LiCa2AuN2", "space_group": "P4_2/mnm", "property": "band gap", "method": {"name": "HSE06, without phonons or spin–orbit coupling, but for the values that name the coupling", "program": "dft", "known_error": "In our tests on 150 semiconductors to which it gave 1 to 4 eV, HSE06 missed the measured gap by 0.3 eV on average, and was up to about 1 eV too narrow in ionic ones."}, "notes": ["The change that spin–orbit coupling makes to the gap is from HSE06 made self-consistent with it.", "In our tests on 16 gaps under 4 eV, HSE06 with the coupling was 0.2 eV narrower than measured on average, and it can be 1 eV narrower in an ionic crystal."], "values": {"band_gap_eV": 1.75, "gap_type": "direct", "valence_top_at": "Γ", "conduction_bottom_at": "Γ", "least_direct_gap_eV": 1.75, "band_gap_with_spin_orbit_eV": 1.6, "least_direct_gap_with_spin_orbit_eV": 1.6}, "structure": {"cell": {"a": 5.439, "c": 6.549}, "sites": [["Li", "2a", 0, 0, 0], ["Ca", "4d", 0, 0.5, 0.25], ["Au", "2b", 0, 0, 0.5], ["N", "4f", 0.2352, 0.2352, 0]], "relaxed_in": "r²SCAN", "starting_structure": "a calculated one, made by putting other elements into a structure from the Materials Project or the Crystallography Open Database and relaxing it with the learned potential PET-OMat"}, "ground_state": {"method": "r²SCAN", "program": "dft", "energy_above_hull_meV_per_atom": 0, "band_gap_eV": 1.13, "band_gap_with_spin_orbit_eV": 0.98, "magnetic_order": "none"}, "run_times": {"this_property": ["HSE06 single point with band energies (12 atoms, 72 k-points, bands at 1 k-point): 23 s on 16 vCPUs (Intel Xeon).", "HSE06 single point (12 atoms, 3×3×3 k-mesh): 9 s on 16 vCPUs (Intel Xeon).", "HSE06+SOC single point (12 atoms, 3×3×3 k-mesh): 49 s on 16 vCPUs (Intel Xeon).", "Together these used 22 vCPU-minutes."]}}